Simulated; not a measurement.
{"formula": "CaAg2AlF8", "space_group": "P2/m", "property": "orbital make-up of the electronic states", "method": {"name": "r²SCAN, with Löwdin's projections of the states", "program": "our DFT code", "known_error": "In our tests on 61 crystals, our DFT code and VASP agreed within 0.05 eV on a centre and 1 point on a share nine times in ten, but another choice of orbitals often changes a share by 10 to 60% of itself, and typically moves a centre by 0.1 eV, or by 0.3 for an early metal's d and 0.7 for a metal's p."}, "notes": ["Our DFT code projects the states on free atoms' orbitals, made orthogonal by Löwdin's method, and our own script averages over energy, so counts and shares are approximate.", "A shell's centre is the mean energy of the middle 80% of its filled states, over all its element's atoms, and its marks are the means around their 10% and 90% points. Its count includes its share of the bonds, so a formally empty shell has one too.", "What a shell has below the lowest energy that is counted, as in the 2s bands of N, O and F, is left out, so its count can be short.", "Energies are from the valence-band top, and states are counted down to −12 eV. A shell may have gaps between its marks, so its centre is a mean and needn't be a level. Weight in a distant band can pull a mark far out, and the centre too.", "The shares of the highest filled and the lowest empty state are means over any states that are degenerate with them. Those within 0.3 eV can differ, since a flatter band nearby can outweigh that state.", "The rest of the states lies in shells that aren't named, such as most elements' outer s, or in no orbital, as between the atoms. Most metals' empty p shells aren't projected on, so their neighbours' counts and shares take in part of that weight.", "The empty d shell of Ca is projected on for the shares, and not for the counts.", "The d shell of Ca is wide enough to take in part of the neighbours' states, so its weight in the filled states can be too high.", "The remaining notes are on the crystal's structure and ground state.", "r²SCAN can choose the wrong magnetic order, or give one to a crystal that really has none."], "caution": "The crystal's structure or ground state is in some doubt; see the notes after the results.", "values": {"filled_shells": {"Ag 4d": {"electrons_per_atom": 9.6, "centre_eV": -1.65, "lower_mark_eV": -4.2, "upper_mark_eV": -0.5}, "Al 3p": {"electrons_per_atom": 0.5, "centre_eV": -4.95, "lower_mark_eV": -5.7, "upper_mark_eV": -3.1}, "F 2p": {"electrons_per_atom": 5.7, "centre_eV": -3.75, "lower_mark_eV": -5.3, "upper_mark_eV": -2.1}}, "shares_within_0.3_eV_of_the_valence_band_top_percent": {"Ag 4d": 74, "F 2p": 23, "the rest": 3}, "shares_within_0.3_eV_of_the_conduction_band_bottom_percent": {"Ag 4d": 67, "F 2p": 31, "the rest": 1}, "shares_of_the_highest_filled_state_percent": {"Ag 4d": 73, "F 2p": 25, "the rest": 3}, "shares_of_the_lowest_empty_state_percent": {"Ag 4d": 68, "F 2p": 29, "the rest": 3}, "other_spins_edge_below_the_valence_band_top_eV": 0.34, "other_spins_edge_above_the_conduction_band_bottom_eV": 3.16, "top_and_bottom_have_opposite_spins": false}, "structure": {"cell": {"a": 4.948, "b": 6.59, "c": 5.171, "beta": 93.49}, "sites": [["Ag", "2i", 0, 0.2693, 0], ["Ca", "1g", 0.5, 0, 0.5], ["Al", "1h", 0.5, 0.5, 0.5], ["F", "2m", 0.1378, 0, 0.2248], ["F", "2n", 0.1965, 0.5, 0.2798], ["F", "4o", 0.3618, 0.2972, 0.6895]], "relaxed_in": "r²SCAN", "starting_structure": "a calculated one from the Alexandria database"}, "ground_state": {"method": "r²SCAN", "program": "our DFT code", "energy_above_hull_meV_per_atom": 66, "magnetic_order": "ferromagnetic", "kind_of_order_is_decided_in_this_method": false}, "notes_on_the_results": {"notes": ["The remaining notes are on the crystal's structure and ground state.", "The magnetic order is undecided, since the lowest states are too close to rank with confidence.", "The gap depends on the order: in r²SCAN and on the same k-points, another state, with opposed spins and no net moment, has a gap that is 0.06 eV wider.", "Without a U, the gap in r²SCAN of a compound with moments on an open d shell can be several times too narrow."]}, "run_times": {"this_property": ["Our DFT code, r²SCAN single point with density of states, 2 runs (12 atoms, 180 k-points, 1,089-point k-mesh for the density of states, spin-polarised): 47 to 50 s each on 16 vCPUs (AMD EPYC).", "Of these, the runs added for the analysis of the shells (methods run: r²SCAN) used 13 vCPU-minutes.", "Of these, the runs added for the analysis of the band edges (methods run: r²SCAN) used 13 vCPU-minutes.", "A calculation may also rest on runs that weren't added for it."]}}